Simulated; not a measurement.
{"material": "amorphous Ta₉₁Hf₉ oxide", "family": "amorphous high-κ oxides", "design": {"base": "Ta", "second": "Hf", "second_percent": 9, "third": null, "third_percent": 0, "fourth": null, "fourth_percent": 0, "nitrogen": 0}, "nominal_atomic_percent": {"Hf": 2.6, "O": 71.06, "Ta": 26.34}, "method": "One cell of this glass, which learned potentials quenched from the melt and DFT then relaxed. One cell's values scatter about the glass's. Springs kept the hot anions from pairing. So fast a quench leaves more disorder than a real glass has, and the composition may really crystallise or unmix. VASP then calculated the cells in r²SCAN+rVV10 at one k-point, without spin. A cell counts as relaxed if no force is over 0.15 eV/Å. A learned potential proposes how the ions follow a strain or a field, and directions in which it slides are pinned. That can leave one cell's modulus a fifth too high. The moduli are Voigt's averages, an upper bound. Neighbours are counted within 1.32 times the cation's usual distance to its three nearest anions, and their means are over the cations. The mean bond length averages each kind of bond's median. The formation energy is from the elements' crystals and molecules, whose runs had their own cutoff and k-meshes, with no correction. The electrons' responses are plain r²SCAN's. The spectrum is of independent electrons on a finer mesh, with the empty bands raised by HSE06's shift. Tauc's line is fitted where α is 30,000 to 200,000 per cm, and no gap is given where it ends well below the cells' lowest transitions. The index is at 633 nm, from ε∞ in a finite field, with that spectrum's dispersion.", "check_against_measurements": {"summary": "Against measurements on dense films and bulk glasses of oxides and oxynitrides, this method's mean error, and its root-mean-square error in a change, were: density 1% low and 5% (45 cases); Young's modulus 18% low and 21% (29 cases); index 1% high and 3% (34 cases); dielectric constant κ 3% low and 37% (76 cases); Tauc gap 13% low and 23% (31 cases, and 1 with no value). Over amorphous materials of all sorts, they were 1% high and 2% for 50 bond lengths, and 1% high and 13% for 53 coordination numbers. No formation energy or thermal conductivity was compared.", "properties": {"density": {"bar": "met", "least_change_taken_as_resolved": "12%"}, "Young's modulus": {"bar": "missed, with an error in a change of 21% (23% among films), against a bar of 11% and 64% for predicting no change", "least_change_taken_as_resolved": "26%"}, "refractive index": {"bar": "missed, with an error in a change of 4.1% among films, against a bar of 3.5% and 19% for predicting no change", "least_change_taken_as_resolved": "7%"}, "dielectric constant κ": {"bar": "missed, with an error in a change of 37% (45% among films), against a bar of 15% and 90% for predicting no change", "least_change_taken_as_resolved": "57%"}, "Tauc gap": {"bar": "missed, with an error in a change of 23%, against a bar of 9% and 39% for predicting no change", "least_change_taken_as_resolved": "26%"}, "mean bond length": {"bar": "missed, with an error in a change of 2.7% among films, against a bar of 2% and 22% for predicting no change", "least_change_taken_as_resolved": "4%"}, "mean coordination number": {"bar": "missed, with an error in a change of 13% (15% among films), against a bar of 10% and 69% for predicting no change", "least_change_taken_as_resolved": "17%"}}}, "atoms_in_the_cell": {"Hf": 2, "O": 69, "Ta": 26}, "density_g_per_cm3": 8.148, "youngs_modulus_gpa": 140.551, "mean_coordination": 6.0, "mean_bond_length_angstrom": 1.994, "formation_energy_ev_per_atom": -3.111, "static_dielectric_constant": 22.595, "refractive_index": 2.193, "tauc_gap_ev": 4.634, "bulk_modulus_gpa": 103.414, "shear_modulus_gpa": 55.184, "electronic_dielectric_constant": 4.604, "hse06_gap_between_levels_at_gamma_ev": 4.522, "failures": [], "structure_from_the_learned_potential": {"cubic_cell_side_angstrom": 10.869, "positions_angstrom": {"Hf": [[1.704, 7.993, 6.163], [9.886, 3.676, 7.14]], "O": [[8.529, 4.625, 8.255], [2.944, 0.619, 8.451], [6.957, 0.718, 6.038], [3.159, 6.232, 6.2], [1.822, 1.534, 6.455], [6.043, 3.81, 5.026], [0.398, 4.296, 8.567], [0.031, 6.375, 3.631], [9.295, 4.695, 5.477], [10.762, 3.624, 0.556], [0.868, 3.681, 5.898], [10.082, 10.3, 8.311], [6.123, 8.192, 0.133], [8.377, 7.047, 4.105], [7.605, 8.761, 2.087], [4.181, 1.395, 10.749], [5.275, 2.071, 8.281], [2.521, 7.971, 1.874], [2.627, 3.395, 8.496], [2.765, 2.999, 3.478], [1.228, 1.525, 9.996], [4.96, 9.701, 6.515], [0.364, 7.95, 8.107], [5.323, 10.375, 9.296], [9.742, 0.285, 5.667], [9.655, 6.963, 1.248], [10.364, 1.737, 7.77], [1.639, 9.82, 9.619], [0.436, 8.965, 2.685], [2.986, 8.423, 7.659], [0.977, 7.185, 0.0], [8.919, 9.401, 0.144], [1.188, 0.386, 4.045], [1.809, 0.287, 1.497], [7.045, 5.847, 10.245], [3.748, 9.781, 0.961], [8.572, 7.571, 9.387], [5.222, 3.758, 1.996], [5.854, 6.759, 5.053], [4.421, 5.866, 0.928], [4.331, 1.35, 5.746], [6.611, 9.365, 4.428], [6.211, 1.204, 3.752], [10.396, 8.42, 5.544], [1.197, 9.978, 6.608], [6.101, 7.669, 8.186], [6.808, 0.48, 0.722], [7.004, 6.338, 1.86], [8.169, 3.991, 1.417], [0.109, 2.813, 3.36], [8.366, 2.482, 6.5], [8.01, 9.614, 7.256], [9.191, 10.448, 3.227], [5.921, 5.232, 7.295], [3.97, 10.453, 3.632], [9.419, 1.254, 1.222], [0.64, 6.158, 6.344], [2.2, 8.72, 4.441], [7.673, 1.042, 8.943], [4.996, 7.996, 2.688], [3.535, 3.829, 6.32], [3.717, 8.047, 9.915], [8.642, 6.935, 6.919], [1.818, 5.563, 2.08], [4.014, 5.294, 3.802], [2.269, 6.043, 8.671], [8.472, 2.656, 3.568], [6.34, 3.158, 10.495], [2.651, 3.69, 0.461]], "Ta": [[7.289, 6.014, 8.271], [1.005, 0.374, 7.905], [8.309, 10.497, 1.454], [9.787, 6.43, 5.146], [6.656, 7.726, 3.601], [0.64, 7.139, 1.967], [1.454, 2.318, 4.565], [1.84, 7.783, 9.361], [10.546, 10.071, 4.441], [3.688, 2.068, 7.359], [4.828, 5.264, 5.529], [4.484, 7.796, 0.877], [7.208, 2.363, 4.871], [7.996, 7.514, 0.515], [9.635, 2.906, 1.966], [5.356, 10.781, 4.926], [2.756, 0.182, 10.742], [3.366, 4.495, 2.182], [1.287, 3.374, 10.111], [8.573, 0.624, 7.348], [6.464, 4.597, 0.895], [9.345, 8.468, 7.932], [2.47, 9.722, 2.736], [4.807, 8.955, 8.212], [6.006, 1.333, 9.98], [2.021, 4.888, 7.165]]}}, "structure_relaxed_by_dft": {"cubic_cell_side_angstrom": 10.791, "positions_angstrom": {"Hf": [[1.643, 7.902, 6.151], [9.797, 3.639, 7.089]], "O": [[8.434, 4.521, 8.238], [2.96, 0.597, 8.413], [6.887, 0.703, 5.964], [3.081, 6.217, 6.102], [1.804, 1.517, 6.446], [6.053, 3.863, 4.928], [0.392, 4.298, 8.487], [0.087, 6.444, 3.689], [9.203, 4.583, 5.38], [10.693, 3.633, 0.536], [0.858, 3.655, 5.878], [9.981, 10.196, 8.24], [6.083, 8.159, 0.131], [8.317, 6.935, 4.03], [7.578, 8.698, 2.063], [4.203, 1.438, 10.697], [5.282, 2.052, 8.217], [2.508, 7.891, 1.925], [2.628, 3.367, 8.418], [2.8, 2.966, 3.428], [1.217, 1.533, 9.894], [4.916, 9.668, 6.493], [0.381, 7.877, 8.029], [5.28, 10.323, 9.295], [9.729, 0.275, 5.64], [9.576, 6.828, 1.244], [10.28, 1.728, 7.744], [1.603, 9.762, 9.54], [0.376, 8.985, 2.449], [2.968, 8.364, 7.589], [0.974, 7.111, 0.001], [8.897, 9.296, 0.114], [1.181, 0.456, 3.982], [1.815, 0.403, 1.45], [7.015, 5.824, 10.207], [3.674, 9.718, 0.959], [8.525, 7.486, 9.269], [5.196, 3.677, 1.993], [5.814, 6.78, 5.073], [4.397, 5.81, 0.917], [4.262, 1.364, 5.648], [6.585, 9.325, 4.375], [6.083, 1.22, 3.689], [10.166, 8.345, 5.672], [1.162, 9.899, 6.568], [6.059, 7.604, 8.142], [6.856, 0.516, 0.755], [6.928, 6.3, 1.875], [8.134, 3.963, 1.487], [0.159, 2.915, 3.365], [8.288, 2.448, 6.447], [7.901, 9.515, 7.167], [9.173, 10.314, 3.265], [5.806, 5.165, 7.278], [3.841, 10.24, 3.684], [9.514, 1.203, 1.215], [0.572, 6.084, 6.339], [1.733, 8.782, 4.39], [7.658, 1.015, 8.884], [4.948, 7.949, 2.688], [3.516, 3.809, 6.235], [3.7, 8.003, 9.844], [8.495, 6.785, 6.855], [1.773, 5.483, 2.073], [4.008, 5.305, 3.746], [2.292, 5.99, 8.623], [8.464, 2.461, 3.526], [6.356, 3.17, 10.399], [2.667, 3.683, 0.422]], "Ta": [[7.216, 5.932, 8.226], [0.984, 0.37, 7.886], [8.359, 10.41, 1.465], [9.668, 6.341, 5.139], [6.617, 7.666, 3.56], [0.627, 7.078, 1.957], [1.491, 2.317, 4.552], [1.831, 7.733, 9.296], [10.571, 9.932, 4.457], [3.696, 2.055, 7.303], [4.805, 5.255, 5.482], [4.452, 7.735, 0.886], [7.143, 2.342, 4.797], [7.963, 7.467, 0.473], [9.626, 2.877, 1.967], [5.293, 10.681, 4.868], [2.788, 0.239, 10.608], [3.356, 4.444, 2.161], [1.283, 3.393, 10.019], [8.504, 0.602, 7.251], [6.439, 4.57, 0.936], [9.272, 8.394, 7.774], [2.356, 9.715, 2.628], [4.779, 8.901, 8.188], [6.043, 1.342, 9.94], [2.005, 4.846, 7.113]]}}, "run_times": ["melt and quench on the learned potential PET-MAD-S 1.6 (with VASP's single points, to correct its pressure), 6 runs (97 to 100 atoms): 2,884 to 7,068 s each on 4 vCPUs (AMD EPYC, Intel Xeon).", "r²SCAN+rVV10 relaxation in VASP, 6 runs (97 to 100 atoms): 378 to 1,340 s each on 16 vCPUs (AMD EPYC).", "r²SCAN response to a field in VASP, 4 runs (97 to 100 atoms): 1,518 to 2,624 s each on 16 vCPUs (AMD EPYC).", "r²SCAN response to a field in VASP (again, by damped steps, as the Born charges had missed their sum rule) (100 atoms): 3,429 s on 16 vCPUs (AMD EPYC).", "r²SCAN+rVV10 force constants in VASP, 4 runs (97 to 100 atoms): 448 to 816 s each on 16 vCPUs (AMD EPYC).", "r²SCAN+rVV10 elastic constants in VASP, with no result: 831 s on 16 vCPUs (Intel Xeon).", "HSE06 levels in VASP, 4 runs (97 to 100 atoms): 226 to 358 s each on 16 vCPUs (AMD EPYC).", "r²SCAN optical spectrum in VASP, 4 runs (97 to 100 atoms): 769 to 919 s each on 16 vCPUs (AMD EPYC).", "r²SCAN+rVV10 elastic constants in VASP, 5 runs (97 to 100 atoms): 601 to 1,476 s each on 16 vCPUs (AMD EPYC)."]}